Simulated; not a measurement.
{"formula": "Na2LiCoF6", "space_group": "I4/m", "property": "Bader charges", "method": {"name": "r²SCAN+U (U = 2.3 eV on Co), with Bader's analysis of the density", "program": "our DFT code", "known_error": "In our tests on over 100 crystals, our DFT code's and VASP's mean charges of an element differed by 0.01 e in the median, and by about 0.3 e at most, in perchlorates, where our DFT code's match a calculation with all the electrons."}, "notes": ["A Bader charge is not an oxidation state: in a salt it's usually smaller, and in an alloy it also counts how the atoms share the space.", "Our own script averages the atoms' charges, and gives any maximum of the density on a bond between two like atoms of a non-metal or metalloid to those atoms.", "The remaining notes are on the crystal's structure and ground state.", "In a compound of low-spin Fe, Co or Ni without moments, the gap in r²SCAN+U can be too wide as well as too narrow."], "values": {"mean_charges_e": {"Na": 0.92, "Li": 0.92, "Co": 1.76, "F": -0.75}, "mean_basin_volumes_Å3": {"Na": 8.4, "Li": 2.8, "Co": 6.8, "F": 13.1}}, "structure": {"cell": {"a": 5.256, "c": 7.614}, "sites": [["Na", "4d", 0, 0.5, 0.25], ["Li", "2a", 0, 0, 0], ["Co", "2b", 0, 0, 0.5], ["F", "4e", 0, 0, 0.2589], ["F", "8h", 0.2008, 0.3195, 0]], "relaxed_in": "r²SCAN+U (U = 2.3 eV on Co)", "starting_structure": "a calculated one from the Open Quantum Materials Database"}, "ground_state": {"method": "r²SCAN+U", "program": "our DFT code", "energy_above_hull_meV_per_atom": 13, "magnetic_order": "none"}, "notes_on_the_results": {"notes": ["The remaining notes are on the crystal's structure and ground state.", "The crystal's relaxation began in space group Fm-3m with 10 atoms in the primitive cell, and didn't keep that symmetry."]}, "run_times": {"this_property": ["Our DFT code, r²SCAN+U single point with Bader charges (20 atoms, 192 k-points): 26 s on 16 vCPUs (Intel Xeon)."]}}